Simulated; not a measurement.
{"formula": "HfTe5", "space_group": "Cm", "property": "effective masses", "method": {"name": "r²SCAN+rVV10 without spin–orbit coupling or phonons, as the bare bands' conductivity masses, averaged over each edge's carriers at 300 K", "program": "The DFT code and BoltzTraP2 26.3.1"}, "notes": ["The layers lie in the ab plane.", "A carrier's mass is the harmonic mean over directions.", "The distance to the next band is the least at one k-point, among the states within 0.1 eV of the edge.", "Spin–orbit coupling on its heavy atoms can change the masses markedly.", "Coordinates of k are in the reciprocal axes of the conventional cell.", "The remaining notes are on the crystal's structure and ground state.", "With spin–orbit coupling a gap in r²SCAN+rVV10 is usually too narrow, so it needn't be nearer the real one than the gap without."], "caution": "Some of these results are doubtful; see the notes after them.", "structure": {"cell": {"a": 13.874, "b": 3.976, "c": 8.917, "beta": 127.69}, "sites": [["Hf", "2a", 0, 0, 0], ["Te", "2a", 0.0571, 0, 0.7318], ["Te", "2a", 0.3647, 0, 0.6854], ["Te", "2a", 0.5145, 0, 0.259], ["Te", "2a", 0.695, 0, 0.1925], ["Te", "2a", 0.7539, 0, 0.9136]], "relaxed_in": "r²SCAN+rVV10", "starting_structure": "a calculated one from the Alexandria database"}, "values": {"electron_mass_mₑ": 0.17, "electron_masses_by_direction_mₑ": {"along b": 0.1, "along a": 0.13, "normal to the ab plane": 1.1}, "electron_mass_within_layers_mₑ": 0.12, "electron_density_of_states_mass_mₑ": 0.24, "effective_density_of_conduction_states_at_300_K_per_cm3": 2.9e+18, "conduction_bottom_at": "zone-boundary point k = (1, 0, 0)", "distance_to_the_next_conduction_band_eV": 0.44, "hole_mass_mₑ": 0.33, "hole_masses_by_direction_mₑ": {"at 2° from a": 0.16, "along b": 0.4, "at 2° from the normal to the ab plane": 4.1}, "hole_mass_within_layers_mₑ": 0.22, "hole_density_of_states_mass_mₑ": 1.6, "effective_density_of_valence_states_at_300_K_per_cm3": 4.8e+19, "valence_top_at": "zone-boundary point k = (1, 0, −0.5)", "distance_to_the_next_valence_band_eV": 0.27}, "ground_state": {"method": "r²SCAN+rVV10", "program": "dft", "energy_above_hull_meV_per_atom": 40, "magnetic_order": "none"}, "notes_on_the_results": {"notes": ["The remaining notes are on the crystal's structure and ground state.", "The crystal lies 40 meV per atom above another structure of this formula, a measured one (COD 1527386) in space group Cmcm.", "In r²SCAN+rVV10, a gap as narrow as this crystal's is often half the real one, or less."], "on_the_method": {"known_error": "Spin–orbit coupling takes much of this crystal's gap, so these masses can be far off, which our tests don't cover."}}, "run_times": {"this_property": ["r²SCAN+rVV10 single point with band energies, 5 runs (6 atoms, 135 k-points): from 11 s (bands at 85 k-points) to 24 s (bands at 285 k-points) on 16 vCPUs (AMD EPYC), summing to 92 s.", "BoltzTraP2, band interpolation and Boltzmann transport (6 atoms, 3 bands, 596 irreducible k-points): 7 s on 4 vCPUs (AMD EPYC).", "Together these used 25 vCPU-minutes."]}}